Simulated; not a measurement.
{"step": "CH3NH* → CH2NH* + H*", "face": "C54-TiSi₂(111)", "about": "Part of a network of reactions for the thermal atomic layer deposition of TiSi2 on itself. The slab was cut from the crystal at rev-vdW-DF2's lattice (a = 4.805, b = 8.267, c = 8.541 Å), and is 6.9 Å thick, with its lowest 42% of atoms held and Si outermost. In rev-vdW-DF2 it had the lowest surface energy of 26 endings of 9 low-index faces that aren't polar, each in its smallest cell, at chemical potentials midway between those of the film's equilibria with its two neighbouring solids. In rev-vdW-DF2's tests of this slab with Cl, CO and an adatom, a finer k-mesh than the energies' moved an energy of adsorption by up to 0.01 eV (1.1%), a wider cell (where the site was the same) by 0.006 eV (0.5%), and more held layers by 0.04 eV (3.5%), where the percentages are of those energies' mean size. The film is taken to be this form of the crystal, though it may grow in another, or be amorphous.", "method": "Plane-wave PAW DFT in our DFT code. rev-vdW-DF2 made the structures and vibrations, from starts that learned potentials proposed, and r²SCAN+rVV10, optB88-vdW and RPBE are single points on those structures. optB88-vdW is close kin to rev-vdW-DF2, so their agreement shows little, and RPBE has no dispersion, so it binds large fragments too weakly. A star marks what is adsorbed. Each fragment is alone in its cell on a clean face, where a film that grows is crowded and rough. Energies are electronic, with no zero-point energy unless they say so. The slab is Ti24Si48, with its lowest 30 atoms held, in a cell of 1.36 nm² by 25 Å, with a dipole correction. Its k-mesh is 2×2 shifted for structures and 3×3 for energies, which are extrapolated from a Gaussian smearing of 0.2 eV. Each energy had a search for lower electronic states. rev-vdW-DF2's also tested for a magnet, and the other methods have spin only where it found one. Wavenumbers are with the slab held still, so by the reduced mass the stretch of a bond to one of its atoms is too low, by up to about half where that atom is much the lighter. Reactants and products are each at their lowest found, and apart, from runs that aren't among those timed here. Atoms count as bonded within 1.22 times the sum of their covalent radii plus 0.1 Å, and hollows of different stacking aren't told apart.", "search": "The learned potential PET-MAD began 18 scans and 40 guesses with the bonds half made, and refined the lowest, which it also tried at 24 other places. Another learned potential climbed from 32 copies of the lowest tops. DFT tried 4 of the lowest paths, and a lower one may exist. Moves between sites and conformers are taken to be faster than the step. One calculator jumped between all these structures, which is the likely cause of any warning on its trajectory's energy.", "known_errors": ["Against 15 barriers of small molecules on Ru, Rh, Ir and NiAl, derived from measurements (three are those of functionals that match molecular beams, one of them RPBE), the mean absolute error was 0.41 eV (46% of the mean size) in rev-vdW-DF2, 0.50 (55%) in r²SCAN+rVV10, 0.35 (39%) in optB88-vdW and 0.16 (18%) in RPBE. On average rev-vdW-DF2 put the 7 from the gas 0.56 eV (77%) too low, the 5 splittings on the surface 0.29 eV (31%) too low and the 3 recombinations 0.28 eV (22%) too high. In rev-vdW-DF2, 29 differences between them of over 0.2 eV (0.87 on average) were 58% off, and 86% had the right sign. So rev-vdW-DF2 missed our pass mark (0.2 eV and 25%, with differences under 50% off and 85% right in sign). RPBE met it. Trends between faces are barely tested. No measured case had a halogen, a precursor or a large ligand, or was on Mo or a silicide.", "A random 162 steps were searched again on PET-MAD alone, about three times as hard and from another seed. In rev-vdW-DF2 its top was over 0.1 eV lower (about 14% of a typical barrier) in 24, and that much higher in 11. Only 10 of the lower ones were converged saddles that lead to the products, and those were at most 0.5 eV lower.", "As a test of the program alone, VASP made r²SCAN+rVV10 single points on the same structures for 1099 steps of smaller fragments without spin. Its barriers differed from our DFT code's by a mean 0.004 eV (0.6% of their mean size), and by at most 0.03."], "outcome": "The top is a saddle that was converged on DFT's forces, with a negative curvature along its mode. DFT relaxations from its two sides gave the structures before and after it. Those could stop at 0.05 eV/Å, so either may be a shelf and no true minimum.", "top_above_the_reactants_eV": {"rev-vdW-DF2": 1.27, "r²SCAN+rVV10": 1.37, "optB88-vdW": 1.36, "RPBE": 1.47, "range": "0.20 eV, 15% of their mean size (0.10 eV without RPBE)"}, "reaction_energy_eV": {"rev-vdW-DF2": 0.29, "r²SCAN+rVV10": 0.29, "optB88-vdW": 0.33, "RPBE": 0.5, "range": "0.21 eV, 60% of their mean size (0.04 eV without RPBE)", "signs": "agree"}, "rates": {"about": "By transition-state theory, at kT/h over the highest in free energy of the top and the two sides, with no tunnelling, diffusion or count of equivalent paths. Where two fragments meet, a constant is per site, and is to be multiplied by both coverages. The adsorbate's atoms vibrate harmonically on a rigid slab, with imaginary modes and those under 50 cm⁻¹ raised to that, which understates the entropy of what is loosely bound.", "°C": [200, 300, 400], "forward": {"rev-vdW-DF2_zero_point_change_to_the_top_eV": -0.17, "rev-vdW-DF2_prefactor_over_the_top_at_300_°C_per_s": "2.7e+12", "log10_rate_constant_per_s": {"rev-vdW-DF2": [0.6, 2.7, 4.2], "r²SCAN+rVV10": [-0.5, 1.8, 3.4], "optB88-vdW": [-0.3, 2.0, 3.5], "RPBE": [-1.4, 1.0, 2.8], "range": [2.0, 1.7, 1.4], "range_without_RPBE": [1.1, 0.9, 0.8]}}, "backward": {"rev-vdW-DF2_zero_point_change_to_the_top_eV": -0.03, "rev-vdW-DF2_prefactor_over_the_top_at_300_°C_per_s": "1.5e+13", "log10_rate_constant_per_s": {"rev-vdW-DF2": [3.0, 4.8, 6.1], "r²SCAN+rVV10": [1.9, 3.9, 5.4], "optB88-vdW": [2.4, 4.4, 5.7], "RPBE": [3.2, 5.0, 6.2], "range": [1.3, 1.1, 0.8], "range_without_RPBE": [1.1, 0.9, 0.7]}}}, "in_rev-vdW-DF2": {"apart": {"CH3NH*": "N to 1 Si and 1 Ti", "CH2NH*": "C to 1 Si and 1 Ti; N to 1 Si and 1 Ti", "H*": "H to 1 Si and 1 Ti"}, "along_the_path": {"before": {"eV_against_the_top_on_the_structures_mesh": -1.28, "parting_C1–H4_Å": 1.1, "bonded": "N to 1 Si and 1 Ti"}, "top": {"eV_against_the_top_on_the_structures_mesh": 0.0, "parting_C1–H4_Å": 1.81, "bonded": "C to 1 Ti; H to 1 Si and 1 Ti; N to 1 Si and 1 Ti"}, "after": {"eV_against_the_top_on_the_structures_mesh": -0.77, "parting_C1–H4_Å": 2.52, "bonded": "C to 1 Si; H to 1 Si and 2 Ti; N to 1 Si and 1 Ti"}}, "at_the_top": {"bonds_to_the_slab_Å": {"C1–Ti(s)": [2.37], "H4–Si(s)": [1.74], "H4–Ti(s)": [1.83], "N5–Si(s)": [1.8], "N5–Ti(s)": [2.27]}, "own_bonds_Å": {"C1–H2": 1.09, "C1–H3": 1.09, "C1–N5": 1.4, "N5–H6": 1.02}, "bader_charge_e": -1.16, "bader_charges_e": {"C1": 0.23, "H2": 0.05, "H3": 0.05, "H4": -0.4, "N5": -1.5, "H6": 0.4}, "work_function_eV": {"clean": 4.68, "with_it": 4.26}, "d_band_centre_of_the_bonded_atoms_when_clean_eV": 1.13, "largest_move_of_a_slab_atom_Å": 0.47, "wavenumbers_cm-1": "672i 119 246 255 402 501 615 722 814 975 1062 1166 1303 1423 1435 3005 3106 3363", "structure_Å": "C1 0.00 0.00 1.51; H2 0.11 0.89 2.13; H3 0.55 -0.88 1.85; H4 1.28 0.09 0.23; N5 -1.30 -0.25 1.05; H6 -2.01 0.44 1.29; Ti(s) -0.19 0.38 -0.83; Si(s) 1.79 -1.19 -0.84; Si(s) -1.73 -1.68 0.05"}}, "run_times": ["a search for a fragment's poses with the learned potential PET-MAD (78 atoms): 123 s on 16 vCPUs (AMD EPYC).", "a search for a step's saddles with the learned potential PET-MAD (78 atoms): 684 s on 16 vCPUs (AMD EPYC).", "rev-vdW-DF2 search for a saddle and its ends in our DFT code, with the learned potential PET-MAD choosing the steps, 2 runs (78 atoms): 652 to 875 s each on 16 vCPUs (AMD EPYC).", "rev-vdW-DF2 relaxation of a slab in our DFT code (72 atoms): 25 s on 16 vCPUs (AMD EPYC).", "rev-vdW-DF2 single point on a slab in our DFT code, with a search for lower electronic states, 3 runs (72 to 78 atoms): 14 to 274 s each on 16 vCPUs (AMD EPYC).", "r²SCAN+rVV10 single point on a slab in our DFT code, with a search for lower electronic states, 2 runs (72 to 78 atoms): 85 to 144 s each on 16 vCPUs (AMD EPYC).", "optB88-vdW single point on a slab in our DFT code, with a search for lower electronic states, 2 runs (72 to 78 atoms): 27 to 49 s each on 16 vCPUs (AMD EPYC).", "RPBE single point on a slab in our DFT code, with a search for lower electronic states, 2 runs (72 to 78 atoms): 19 to 40 s each on 16 vCPUs (AMD EPYC).", "searches for saddles and their ends with a learned potential, and not DFT (78 atoms): 15 s on one shared H100.", "rev-vdW-DF2 force constants of an adsorbate by finite differences in our DFT code (78 atoms): 554 s on 16 vCPUs (AMD EPYC)."]}